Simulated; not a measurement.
{"reaction": "[CrO₂(OH)₂] + C₂H₄O₂ ⇌ [CrO₃(C₂H₄O₂)] + H₂O", "what": "Exchange of hydroxide, oxide or water for C₂H₄O₂, to give Cr(VI) with 1 × acetate, at a net charge of 0", "ligand": {"name": "acetate", "as_a_neutral_molecule": "C₂H₄O₂", "SMILES_without_its_movable_protons,_and_with_its_donors_numbered": "[O-:1]C(C)=[O:2]"}, "about": "An equilibrium in water at 25 °C and infinite dilution, of the sort that decides what wet etches, cleans and polishes dissolve and keep in solution. A complex here has one central atom, and is given in its lowest form found, with whatever number of bound waters that has. Ions and ligands are crossed to fill series, so many of these species would really precipitate, polymerise or react further, or form too slowly to be seen, and none of that is considered.", "series": ["Exchange of hydroxide, oxide or water for C₂H₄O₂, to give M(VI) with 1 × acetate, at a net charge of 0", "Exchange of hydroxide, oxide or water for L, with a charge of 0, to give Cr(VI) with 1 × L, at a net charge of 0", "Exchange of hydroxide, oxide or water for C₂H₄O₂, to give Cr(VI) with n × acetate, at a net charge of 0", "Exchange of hydroxide, oxide or water for C₂H₄O₂, to give Cr(VI) with 1 × acetate, at a net charge of q"], "method": {"solvent": "There are two models of the water, both inside a continuum. The fuller one gives each solute 12 explicit outer waters, beyond any that are bound to its centre. The other has no outer waters. The continuum has no hydrogen bonds, and hydrates small or highly charged ions too weakly, so without outer waters a reaction that neutralises charge is often too favourable by many powers of ten.", "structures": "The learned potential OrbMol-v2, with a cheap continuum and corrections from DFT, searched the number of bound waters, the donors, the protons' places, the shape and the conformation. The lowest forms were then relaxed in B3LYP-D4 by PySCF, in C-PCM water with SMD's radii, with def2-SVP on H to F, def2-TZVP on heavier atoms (less the main groups' f functions), and diffuse functions on N, chalcogens and halogens. They were ranked by their free energy in ωB97M-V, the main method, less 8 kJ/mol for each bound water, which is our estimate of its gain from outer waters. The lowest was given outer waters, as were any close second and any likely form with one or two more bound waters, which may last only among outer ones. The lowest of those was then taken, by that method and the potential's vibrations, or by DFT's own where those were in doubt. It's used in every method. The model with no outer waters uses the form from which that cluster was begun, which needn't be its own lowest. Except under its clusters, a species is described below as it is with no outer waters.", "outer_waters": "The learned potential searched about 250 arrangements of the outer waters on that form, and B3LYP-D4 relaxed the whole of the likeliest cluster in which the solute keeps its protons and ligands. Its vibrations are from one-sided differences of DFT's forces, less the potential's estimate of their anharmonic error. A solute X has the chemical potential of X(H₂O)₁₂, less that of (H₂O)₁₂ at a twelfth of the liquid's concentration. One minimum so stands for the liquid's many arrangements. Bound waters may come off as it relaxes, which leaves more than 12 outer ones, and those further ones are subtracted at water's own chemical potential. The solute's conformation isn't searched again among the waters, so it may keep an inner hydrogen bond that they would really open. A free ligand, or an ion with only water's ligands, usually has the mean of two or three independent searches. Any CCSD(T) value with outer waters is ωB97M-V's, plus what CCSD(T) changes in the reaction without them, in which each proton is for this counted as H₃O⁺ less H₂O. There is none if a species has another form among the waters.", "free_energies": "All methods share the terms for nuclear motion: a rigid rotor with B3LYP-D4's unscaled harmonic vibrations, from differences of its forces, with Grimme's free-rotor entropy for modes under about 100 cm⁻¹. Small imaginary wavenumbers, which waters' nearly free turns often give, count as real. The terms include the spin's multiplicity and the symmetry number, which for a complex and its clusters is that of its donors on the nearest ideal polyhedron, halved if it's chiral and its ligand isn't. A linear complex has the whole molecule's, if that is larger. Other forms, conformers and orbital degeneracy aren't counted. Solutes are at 1 mol/L, and water is the pure liquid.", "stand_ins": "So it searched again, with a closed-shell element standing in for the centre, for the outer waters of [CrO₂(OH)₂], and for the outer waters of [CrO₃(C₂H₄O₂)]. DFT relaxed both results with the real element, and the second was taken if it was clearly lower or a new form.", "energies": "Final energies are single points by PySCF, in the def2-TZVPD basis with density fitting, in SMD's continuum of water at 25 °C, with SMD18's radii for Br and I and at least 2 Å for each metal. Elements past Kr have def2's scalar-relativistic core potentials, and there is no other relativity, no spin–orbit coupling and no counterpoise correction. The second continuum is C-PCM, with 1.2 times the van der Waals radii (1.32 Å for H, and at least 2.4 Å for metals) and no surface tensions. The values in a vacuum are on the same structures. There most ions with two or more negative charges don't bind their last electrons, which only the basis holds in. CCSD(T) is a composite estimate of its basis limit in a vacuum, with ωB97M-V's solvation energy added: Hartree–Fock in quadruple zeta, MP2's correlation extrapolated from triple and quadruple zeta (both by PySCF), and Psi4's DLPNO-CCSD(T) less its local MP2 in triple zeta, with its normal cut-offs, but for a tight one on pairs and looser ones on triples. The bases are jun-cc-pV(n+d)Z for H, B to F and Al to Cl, cc-pwCVnZ for the d block, and aug-cc-pwCVnZ less its highest diffuse shell for the heavier p block, with core potentials from Cu on. The d block's outer cores and the heavier p block's d shells are correlated, and other cores are frozen. On 14 small reactions of ours, the local approximation was 0.014 eV (0.6% of their mean size) from canonical CCSD(T) on average, and at most 0.04 eV (3%), and bound every complex a little too weakly. The local approximation can err more for a metal's oxo ions than for other species. On seven such reactions it was within 0.04 eV of canonical CCSD(T) for four, and off by 1.0, 2.2 and 2.3 powers of ten for the rest, the last being for HMnO₄'s pKa with no outer waters, which it puts at −2.0 against the canonical −4.3 (about 50% off).", "water": "With outer waters, a water molecule's chemical potential is the step from (H₂O)₁₂ to (H₂O)₁₃, by the means of about 16 searches of each. Without them, it's that of one molecule in the continuum, at 55.34 mol/L.", "properties": "Charges, spins and Wiberg's bond orders are of ωB97M-V's orbitals in SMD, in intrinsic atomic orbitals that are built on the free atoms' Hartree–Fock orbitals. The frontier levels are that calculation's too, where the lowest empty one is often a diffuse state, and the dipole is about the centre of mass.", "tests": "Of 464 species that were searched again with twice the starts, 13 came out over 14 kJ/mol lower with outer waters, which is 2.5 powers of ten in a constant, and 13 as much higher. The largest fall was 25 kJ/mol. Of 925 searches of outer waters on ions that had several, 1 ended over 25 kJ/mol above their middle one, or the lower of two. Such a stray is left out, but wouldn't be noticed in a complex with a ligand, which nearly always has only one. In 189 reactions with no outer waters, ωB97M-V/def2-QZVPPD was 2.9 kJ/mol from the main method on average (4.2% of their free energies' mean size). In 189 reactions with no outer waters, ωB97M-V by Psi4 was 0.9 kJ/mol from the main method on average (1.3% of their free energies' mean size).", "runs": "The runs below include those on rival forms, whose warnings needn't apply to the forms that are used."}, "doubts": ["Some of these results are doubtful; see the notes after them."], "results": [{"model": "with 12 outer waters", "equation": "[CrO₂(OH)₂] + C₂H₄O₂ ⇌ [CrO₃(C₂H₄O₂)] + H₂O", "known_error": "We found too few measured constants of this sort to check it. As a rough guide, this is the check of our binding constants. Against 553 binding constants that were measured, or follow from measured constants, ωB97M-V's values with 12 outer waters were 2.5 powers of ten off on average (50% of their mean size), with a mean error of +1.8.", "scatter": "Independent searches of one solute's outer waters scatter by about 6 kJ/mol, which here is a standard deviation of about 1.4 in the value.", "log₁₀ K of exchange": {"ωB97M-V": -7.3, "PBE0-D3(BJ)": -9.5, "r²SCAN-D4": -10.0}}, {"model": "with no outer waters", "equation": "[CrO₂(OH)₂] + C₂H₄O₂ ⇌ [CrO₃(C₂H₄O₂)] + H₂O", "known_error": "We found too few measured constants of this sort to check it. As a rough guide, this is the check of our binding constants. Against 553 binding constants that were measured, or follow from measured constants, ωB97M-V's values with no outer waters were 9.3 powers of ten off on average (185% of their mean size), with a mean error of +9.3.", "log₁₀ K of exchange": {"ωB97M-V": -3.8, "PBE0-D3(BJ)": -3.8, "r²SCAN-D4": -4.2, "LC-ωPBE-D3(BJ)": -3.8}, "in_another_continuum": {"ωB97M-V in C-PCM": -4.8}}], "free_energy's_parts_kJ_per_mol": {"ωB97M-V energy in a vacuum": 25.3, "ωB97M-V SMD solvation": -22.0, "B3LYP-D4 nuclear motion, with spin and symmetry": 18.4, "total with no outer waters": 21.7, "ωB97M-V change to the model with outer waters": 19.8, "total with 12 outer waters": 41.4}, "species": [{"species": "[CrO₂(OH)₂]", "spin": "singlet", "coordination_number": 4, "shape": "tetrahedral", "bonds_to_the_centre": [{"donor": "O", "B3LYP-D4_lengths_Å": [1.563, 1.567], "ωB97M-V_bond_orders": [1.8, 1.78]}, {"donor": "OH", "B3LYP-D4_lengths_Å": [1.745, 1.745], "ωB97M-V_bond_orders": [0.86, 0.86]}], "ωB97M-V_charges_e": {"Cr": 1.5, "OH, on average": -0.29, "O, on average": -0.46}, "most_positive_proton": {"on": "O", "ωB97M-V_charge_e": 0.434, "B3LYP-D4_bond_length_Å": 0.977}, "ωB97M-V_levels_eV": {"highest filled": -11.631, "lowest empty": -1.457}, "ωB97M-V_dipole_D": 4.9, "ωB97M-V_SMD_solvation_energy_kJ_per_mol": -52.8, "CCSD_T1_diagnostic": 0.0364, "B3LYP-D4_zero_point_energy_kJ_per_mol": 88.1, "symmetry_number": 2, "searched": {"relaxations by the learned potential": 264, "constitutions ranked by DFT": 10, "forms that DFT began to relax": 7}, "its_clusters_with_outer_waters": [{"hydrogen_bonds_given_to_the_outer_waters": 2, "hydrogen_bonds_taken_from_them": 3, "ωB97M-V_charge_on_them_e": 0.17, "B3LYP-D4_bonds_to_the_centre_Å": {"O": [1.57, 1.574], "OH": [1.712, 1.745]}, "ωB97M-V_chemical_potential_less_that_with_no_outer_waters_kJ_per_mol": 12.2}, {"hydrogen_bonds_given_to_the_outer_waters": 2, "hydrogen_bonds_taken_from_them": 3, "ωB97M-V_charge_on_them_e": 0.18, "B3LYP-D4_bonds_to_the_centre_Å": {"O": [1.571, 1.579], "OH": [1.722, 1.729]}, "ωB97M-V_chemical_potential_less_that_with_no_outer_waters_kJ_per_mol": 8.1}]}, {"species": "C₂H₄O₂", "spin": "singlet", "the_ligands'_movable_protons_are_on": {"carboxyl O": 1}, "most_positive_proton": {"on": "O", "ωB97M-V_charge_e": 0.427, "B3LYP-D4_bond_length_Å": 0.976}, "ωB97M-V_most_negative_donor's_charge_e": -0.61, "ωB97M-V_levels_eV": {"highest filled": -10.77, "lowest empty": 0.988}, "ωB97M-V_dipole_D": 2.73, "ωB97M-V_SMD_solvation_energy_kJ_per_mol": -27.4, "CCSD_T1_diagnostic": 0.0145, "B3LYP-D4_zero_point_energy_kJ_per_mol": 159.4, "symmetry_number": 1, "searched": {"relaxations by the learned potential": 132, "constitutions ranked by DFT": 1, "forms that DFT began to relax": 3}, "its_clusters_with_outer_waters": [{"hydrogen_bonds_given_to_the_outer_waters": 1, "hydrogen_bonds_taken_from_them": 2, "ωB97M-V_charge_on_them_e": 0.03, "ωB97M-V_chemical_potential_less_that_with_no_outer_waters_kJ_per_mol": 9.3}, {"hydrogen_bonds_given_to_the_outer_waters": 1, "hydrogen_bonds_taken_from_them": 3, "ωB97M-V_charge_on_them_e": -0.03, "ωB97M-V_chemical_potential_less_that_with_no_outer_waters_kJ_per_mol": 13.1}, {"hydrogen_bonds_given_to_the_outer_waters": 1, "hydrogen_bonds_taken_from_them": 2, "ωB97M-V_charge_on_them_e": 0.03, "ωB97M-V_chemical_potential_less_that_with_no_outer_waters_kJ_per_mol": 9.5}]}, {"species": "[CrO₃(C₂H₄O₂)]", "spin": "singlet", "coordination_number": 4, "shape": "tetrahedral", "bonds_to_the_centre": [{"donor": "carboxyl O of C₂H₄O₂", "B3LYP-D4_lengths_Å": [1.901], "ωB97M-V_bond_orders": [0.41]}, {"donor": "O", "B3LYP-D4_lengths_Å": [1.587, 1.587, 1.599], "ωB97M-V_bond_orders": [1.66, 1.66, 1.58]}], "ωB97M-V_charges_e": {"Cr": 1.43, "C₂H₄O₂": 0.29, "O, on average": -0.57}, "the_ligands'_movable_protons_are_on": {"carboxyl O": 1}, "most_positive_proton": {"on": "O", "ωB97M-V_charge_e": 0.424, "B3LYP-D4_bond_length_Å": 0.99}, "ωB97M-V_levels_eV": {"highest filled": -11.101, "lowest empty": -1.084}, "ωB97M-V_dipole_D": 10.32, "ωB97M-V_SMD_solvation_energy_kJ_per_mol": -71.4, "CCSD_T1_diagnostic": 0.0322, "B3LYP-D4_zero_point_energy_kJ_per_mol": 190.6, "symmetry_number": 3, "searched": {"relaxations by the learned potential": 176, "constitutions ranked by DFT": 10, "forms that DFT began to relax": 9}, "other_forms": [{"form": "[CrO₂(C₂H₃O₂)(OH)]", "spin": "singlet", "shape": "tetrahedral", "donors": {"carboxyl O of C₂H₃O₂": 1, "OH": 1, "O": 2}, "free_energy_above_it_with_no_outer_waters_kJ_per_mol": {"ωB97M-V": 5.8, "PBE0-D3(BJ)": 4.7, "r²SCAN-D4": 0.4, "LC-ωPBE-D3(BJ)": 5.4}}, {"form": "[CrO₂(C₂H₃O₂)(OH)]", "spin": "singlet", "shape": "trigonal bipyramidal", "donors": {"carboxyl O of C₂H₃O₂": 2, "O": 2, "OH": 1}, "free_energy_above_it_with_no_outer_waters_kJ_per_mol": {"ωB97M-V": 11.1, "PBE0-D3(BJ)": 12.1, "r²SCAN-D4": 1.0, "LC-ωPBE-D3(BJ)": 11.4}}], "B3LYP-D4_atoms_Å": "Cr 0.000 0.000 0.000; O 0.599 0.291 1.780; C 1.642 0.851 2.224; C 1.841 0.979 3.687; O 2.550 1.343 1.450; H 1.524 0.051 4.181; H 1.179 1.790 4.036; H 2.881 1.229 3.921; O -0.182 -1.563 -0.207; O 1.171 0.599 -0.910; O -1.365 0.786 -0.189; H 2.329 1.235 0.491", "forms_compared_with_outer_waters": {"about": "Each is from its own search, and as DFT left it. Their free energies are by ωB97M-V and the learned potential's vibrations, and are unsure by about 10 kJ/mol. ", "forms": [{"form": "[CrO₃(C₂H₄O₂)]", "spin": "singlet", "shape": "tetrahedral", "donors": {"carboxyl O of C₂H₄O₂": 1, "O": 3}, "the_ligands'_movable_protons_are_on": {"carboxyl O": 1}, "free_energy_kJ_per_mol": 0}, {"form": "[CrO₃(C₂H₄O₂)(H₂O)]", "spin": "singlet", "shape": "trigonal bipyramidal", "donors": {"carboxyl O of C₂H₄O₂": 1, "O": 3, "H₂O": 1}, "the_ligands'_movable_protons_are_on": {"carboxyl O": 1}, "free_energy_kJ_per_mol": 15}]}, "its_clusters_with_outer_waters": [{"hydrogen_bonds_given_to_the_outer_waters": 0, "hydrogen_bonds_taken_from_them": 5, "ωB97M-V_charge_on_them_e": -0.12, "B3LYP-D4_bonds_to_the_centre_Å": {"carboxyl O of C₂H₄O₂": [1.891], "O": [1.582, 1.588, 1.605]}, "ωB97M-V_chemical_potential_less_that_with_no_outer_waters_kJ_per_mol": 31.6}], "the_first_cluster's_B3LYP-D4_atoms_Å": "Cr 0.000 0.000 0.000; O 0.405 -1.198 1.406; C 1.154 -1.104 2.425; C 1.191 -2.208 3.409; O 1.837 -0.043 2.685; H 1.066 -3.169 2.897; H 0.330 -2.060 4.085; H 2.116 -2.174 3.995; O 0.443 -0.659 -1.368; O 0.845 1.323 0.333; O -1.566 0.259 0.044; H 1.723 0.662 2.004; O 2.527 -6.206 0.973; H 2.554 -7.018 0.446; H 2.409 -5.476 0.319; O 1.926 -3.984 -0.494; H 2.074 -3.507 -1.346; H 0.970 -3.885 -0.269; O -0.211 3.010 2.507; H 0.235 2.578 1.757; H -1.050 2.505 2.589; O 4.283 -0.930 -1.186; H 3.978 -1.348 -0.343; H 3.867 -0.030 -1.192; O 2.455 -2.380 -2.688; H 3.168 -1.863 -2.239; H 1.675 -1.807 -2.600; O 3.319 -2.212 1.041; H 3.982 -2.685 1.565; H 2.813 -2.916 0.561; O 6.732 0.115 -0.458; H 7.103 -0.422 0.259; H 5.906 -0.357 -0.732; O 3.282 1.622 -1.150; H 2.476 1.596 -0.602; H 3.985 2.008 -0.575; O -0.642 -3.816 0.503; H -0.454 -4.507 1.183; H -0.501 -2.970 0.959; O 5.490 2.455 0.310; H 5.353 2.454 1.269; H 6.004 1.631 0.123; O 0.095 -5.843 2.232; H 0.267 -5.555 3.141; H 0.987 -6.029 1.848; O -2.566 1.468 2.486; H -2.591 0.766 3.155; H -2.334 1.009 1.656"}], "notes_on_the_results": {"doubts": ["[CrO₂(OH)₂]: CCSD's T1 diagnostic is large, at 0.036, so CCSD(T) is less sure than usual.", "[CrO₂(OH)₂]: Other clusters with outer waters were dropped as DFT relaxed them (in 6 attempts, a hydroxide or hydronium ion split off), so any that lasted may be untypical.", "[CrO₃(C₂H₄O₂)]: CCSD's T1 diagnostic is large, at 0.032, so CCSD(T) is less sure than usual."]}, "run_times": ["a search by a learned potential (OrbMol-v2, with a cheap continuum), with single points by B3LYP-D4 in C-PCM water in PySCF, 3 runs (3 to 13 atoms): 18 to 126 s each on 8 vCPUs (AMD EPYC).", "relaxation of the likeliest forms by B3LYP-D4 in C-PCM water, in PySCF, 4 runs (3 to 10 atoms): 17 to 197 s each on 4 vCPUs (AMD EPYC).", "a search by a learned potential (OrbMol-v2, with a cheap continuum), with single points and forces by B3LYP-D4 in C-PCM water in PySCF, 2 runs (13 to 18 atoms): 96 to 298 s each on 8 vCPUs (AMD EPYC, Intel Xeon).", "vibrations by B3LYP-D4 in C-PCM water, in PySCF, 6 runs (3 to 12 atoms): 5 to 507 s each on 4 vCPUs (AMD EPYC).", "def2-TZVPD single points in PySCF, in four functionals in SMD water, and in ωB97M-V also in C-PCM and a vacuum, 9 runs (3 to 12 atoms): 11 to 462 s each on 4 vCPUs (AMD EPYC, Intel Xeon).", "a search for forms with more bound waters by a learned potential (OrbMol-v2, with a cheap continuum), with single points by B3LYP-D4 in C-PCM water in PySCF, 2 runs (10 to 15 atoms): 20 to 58 s each on 8 vCPUs (AMD EPYC).", "a search of outer waters by a learned potential (OrbMol-v2, with a cheap continuum), 9 runs (43 to 51 atoms): 416 to 1,173 s each on 32 vCPUs (AMD EPYC, Intel Xeon).", "relaxation with outer waters by B3LYP-D4 in C-PCM water, in PySCF, 15 runs (43 to 51 atoms): 288 to 2,884 s each on 16 vCPUs (AMD EPYC, Intel Xeon).", "a search of outer waters by a learned potential (OrbMol-v2, with a cheap continuum), with a closed-shell stand-in for the centre, 6 runs (43 to 51 atoms): 669 to 1,857 s each on 32 vCPUs (AMD EPYC, Intel Xeon).", "vibrations with outer waters by B3LYP-D4 in C-PCM water, in PySCF, 7 runs (43 to 48 atoms): 1,165 to 2,006 s each on 32 vCPUs (AMD EPYC, Intel Xeon).", "def2-TZVPD single points in PySCF, in three functionals in SMD water, 4 runs (43 to 51 atoms): 872 to 2,150 s each on 16 vCPUs (AMD EPYC, Intel Xeon).", "def2-TZVPD single points in PySCF, in three functionals in SMD water, 3 runs (44 atoms): 1,020 to 1,484 s each on 8 vCPUs (AMD EPYC, Intel Xeon).", "relaxation of the likeliest forms by B3LYP-D4 in C-PCM water, in PySCF (15 atoms): 471 s on 8 vCPUs (AMD EPYC)."]}